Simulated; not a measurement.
{"series": "Ions by the loss of Me from MMe2(SH), in the gas", "what_changes": "the central atom, M", "about": "These values are gathered from the members' own records, and the series may have further members that aren't given here. A pair of members is compared in the methods that have both. The methods disagree on it if two put it in opposite orders, each by more than any stated margin, and it's otherwise too close to tell if one is within that margin. Signs are counted likewise. A percentage is null where the mean size is within the margin. Agreement between methods doesn't show that they're right.", "quantities": [{"quantity": "the threshold at 0 K of dissociative attachment, with the electron on what is lost, in eV", "methods_and_checks": ["A threshold is the least energy that an electron has to bring for the parts at rest, with no barrier or resonance calculated, and a negative one means that the step gives out energy. Single points in PySCF, in a triple-zeta basis with diffuse functions (quadruple zeta for CCSD(T)), on ωB97X-D3(BJ) structures, with a shared spin–orbit shift and, unless the value is vertical, zero-point energy. A member may never have been made. Each ion has the lowest form that any start reached. Other isomers weren't searched for, and may lie lower. Thresholds of attachment aren't checked against measurements."], "members": [{"member": "e⁻ + AlMe2(SH) → AlMe(SH) + CH3⁻", "ωB97M-V": 3.56, "PBE0-D3(BJ)": 3.43, "r²SCAN-D4": 3.36, "B2GP-PLYP-D3(BJ)": 3.48, "CCSD(T)": 3.47}, {"member": "e⁻ + GaMe2(SH) → GaMe(SH) + CH3⁻", "ωB97M-V": 3.14, "PBE0-D3(BJ)": 3.16, "r²SCAN-D4": 3.06, "B2GP-PLYP-D3(BJ)": 3.19, "CCSD(T)": 3.17}, {"member": "e⁻ + InMe2(SH) → InMe(SH) + CH3⁻", "ωB97M-V": 2.66, "PBE0-D3(BJ)": 2.65, "r²SCAN-D4": 2.52, "B2GP-PLYP-D3(BJ)": 2.65, "CCSD(T)": 2.63}, {"member": "e⁻ + SiMe2(SH) → SiMe(SH) + CH3⁻", "ωB97M-V": 2.06, "PBE0-D3(BJ)": 2.42, "r²SCAN-D4": 2.42, "B2GP-PLYP-D3(BJ)": 2.26, "CCSD(T)": 2.12}], "agreement": {"margin": 0.05, "all methods": {"on_each_member's_sign": {"agree": 4, "disagree": 0}, "on_each_pair's_order": {"agree": 6, "disagree": 0}}, "PBE0-D3(BJ) against ωB97M-V": {"on_each_member's_sign": {"agree": 4, "disagree": 0}, "on_each_pair's_order": {"agree": 6, "disagree": 0}, "mean_difference": 0.06, "mean_absolute_difference_as_percent_of_the_mean_size": 4.6, "mean_absolute_difference_in_changes_between_members_as_percent_of_their_mean_size": 30.1}, "r²SCAN-D4 against ωB97M-V": {"on_each_member's_sign": {"agree": 4, "disagree": 0}, "on_each_pair's_order": {"agree": 6, "disagree": 0}, "mean_difference": -0.015, "mean_absolute_difference_as_percent_of_the_mean_size": 6.8, "mean_absolute_difference_in_changes_between_members_as_percent_of_their_mean_size": 34.9}, "B2GP-PLYP-D3(BJ) against ωB97M-V": {"on_each_member's_sign": {"agree": 4, "disagree": 0}, "on_each_pair's_order": {"agree": 6, "disagree": 0}, "mean_difference": 0.04, "mean_absolute_difference_as_percent_of_the_mean_size": 3.0, "mean_absolute_difference_in_changes_between_members_as_percent_of_their_mean_size": 18.1}, "CCSD(T) against ωB97M-V": {"on_each_member's_sign": {"agree": 4, "disagree": 0}, "on_each_pair's_order": {"agree": 6, "disagree": 0}, "mean_difference": -0.0075, "mean_absolute_difference_as_percent_of_the_mean_size": 1.8, "mean_absolute_difference_in_changes_between_members_as_percent_of_their_mean_size": 10.2}}}, {"quantity": "the threshold at 0 K of dissociative ionisation, in eV", "methods_and_checks": ["A threshold is the least energy that an electron has to bring for the parts at rest, with no barrier or resonance calculated, and a negative one means that the step gives out energy. Single points in PySCF, in a triple-zeta basis with diffuse functions (quadruple zeta for CCSD(T)), on ωB97X-D3(BJ) structures, with a shared spin–orbit shift and, unless the value is vertical, zero-point energy. A member may never have been made. Each ion has the lowest form that any start reached. Other isomers weren't searched for, and may lie lower. The check that follows covers only the members that are marked as within it. On 16 measured thresholds of dissociative ionisation (of halomethanes, three hydrides and three carbonyls), ωB97M-V is off by a mean of 0.25 eV (2.1%), which passes the limit of 3% that was set beforehand, as do its trends."], "members": [{"member": "e⁻ + AlMe2(SH) → AlMe(SH)⁺ + CH3 + 2 e⁻", "ωB97M-V": 10.16, "PBE0-D3(BJ)": 10.12, "r²SCAN-D4": 10.04, "B2GP-PLYP-D3(BJ)": 10.08, "CCSD(T)": 10.22}, {"member": "e⁻ + GaMe2(SH) → GaMe(SH)⁺ + CH3 + 2 e⁻", "ωB97M-V": 9.78, "PBE0-D3(BJ)": 9.71, "r²SCAN-D4": 9.65, "B2GP-PLYP-D3(BJ)": 9.71, "CCSD(T)": 9.85}, {"member": "e⁻ + InMe2(SH) → InMe(SH)⁺ + CH3 + 2 e⁻", "ωB97M-V": 9.23, "PBE0-D3(BJ)": 9.11, "r²SCAN-D4": 9.01, "B2GP-PLYP-D3(BJ)": 9.11, "CCSD(T)": 9.24}, {"member": "e⁻ + SiMe2(SH) → SiMe(SH)⁺ + CH3 + 2 e⁻", "ωB97M-V": 10.35, "PBE0-D3(BJ)": 10.41, "r²SCAN-D4": 10.26, "B2GP-PLYP-D3(BJ)": 10.33, "CCSD(T)": 10.46}], "agreement": {"margin": 0.05, "all methods": {"on_each_member's_sign": {"agree": 4, "disagree": 0}, "on_each_pair's_order": {"agree": 6, "disagree": 0}}, "PBE0-D3(BJ) against ωB97M-V": {"on_each_member's_sign": {"agree": 4, "disagree": 0}, "on_each_pair's_order": {"agree": 6, "disagree": 0}, "mean_difference": -0.0425, "mean_absolute_difference_as_percent_of_the_mean_size": 0.7, "mean_absolute_difference_in_changes_between_members_as_percent_of_their_mean_size": 15.2}, "r²SCAN-D4 against ωB97M-V": {"on_each_member's_sign": {"agree": 4, "disagree": 0}, "on_each_pair's_order": {"agree": 6, "disagree": 0}, "mean_difference": -0.14, "mean_absolute_difference_as_percent_of_the_mean_size": 1.4, "mean_absolute_difference_in_changes_between_members_as_percent_of_their_mean_size": 10.7}, "B2GP-PLYP-D3(BJ) against ωB97M-V": {"on_each_member's_sign": {"agree": 4, "disagree": 0}, "on_each_pair's_order": {"agree": 6, "disagree": 0}, "mean_difference": -0.0725, "mean_absolute_difference_as_percent_of_the_mean_size": 0.7, "mean_absolute_difference_in_changes_between_members_as_percent_of_their_mean_size": 8.3}, "CCSD(T) against ωB97M-V": {"on_each_member's_sign": {"agree": 4, "disagree": 0}, "on_each_pair's_order": {"agree": 6, "disagree": 0}, "mean_difference": 0.0625, "mean_absolute_difference_as_percent_of_the_mean_size": 0.6, "mean_absolute_difference_in_changes_between_members_as_percent_of_their_mean_size": 8.3}}}, {"quantity": "the threshold at 0 K of dissociative attachment, with the electron on what remains, in eV", "methods_and_checks": ["A threshold is the least energy that an electron has to bring for the parts at rest, with no barrier or resonance calculated, and a negative one means that the step gives out energy. Single points in PySCF, in a triple-zeta basis with diffuse functions (quadruple zeta for CCSD(T)), on ωB97X-D3(BJ) structures, with a shared spin–orbit shift and, unless the value is vertical, zero-point energy. A member may never have been made. Each ion has the lowest form that any start reached. Other isomers weren't searched for, and may lie lower. Thresholds of attachment aren't checked against measurements."], "members": [{"member": "e⁻ + AlMe2(SH) → AlMe(SH)⁻ + CH3", "ωB97M-V": 2.12, "PBE0-D3(BJ)": 2.05, "r²SCAN-D4": 1.99, "B2GP-PLYP-D3(BJ)": 2.09, "CCSD(T)": 2.03}, {"member": "e⁻ + GaMe2(SH) → GaMe(SH)⁻ + CH3", "ωB97M-V": 1.51, "PBE0-D3(BJ)": 1.52, "r²SCAN-D4": 1.38, "B2GP-PLYP-D3(BJ)": 1.52, "CCSD(T)": 1.5}, {"member": "e⁻ + InMe2(SH) → InMe(SH)⁻ + CH3", "ωB97M-V": 0.81, "PBE0-D3(BJ)": 0.76, "r²SCAN-D4": 0.58, "B2GP-PLYP-D3(BJ)": 0.7, "CCSD(T)": 0.71}, {"member": "e⁻ + SiMe2(SH) → SiMe(SH)⁻ + CH3", "ωB97M-V": 1.66, "PBE0-D3(BJ)": 1.69, "r²SCAN-D4": 1.57, "B2GP-PLYP-D3(BJ)": 1.69, "CCSD(T)": 1.61}], "agreement": {"margin": 0.05, "all methods": {"on_each_member's_sign": {"agree": 4, "disagree": 0}, "on_each_pair's_order": {"agree": 6, "disagree": 0}}, "PBE0-D3(BJ) against ωB97M-V": {"on_each_member's_sign": {"agree": 4, "disagree": 0}, "on_each_pair's_order": {"agree": 6, "disagree": 0}, "mean_difference": -0.02, "mean_absolute_difference_as_percent_of_the_mean_size": 2.6, "mean_absolute_difference_in_changes_between_members_as_percent_of_their_mean_size": 8.8}, "r²SCAN-D4 against ωB97M-V": {"on_each_member's_sign": {"agree": 4, "disagree": 0}, "on_each_pair's_order": {"agree": 6, "disagree": 0}, "mean_difference": -0.145, "mean_absolute_difference_as_percent_of_the_mean_size": 9.5, "mean_absolute_difference_in_changes_between_members_as_percent_of_their_mean_size": 10.3}, "B2GP-PLYP-D3(BJ) against ωB97M-V": {"on_each_member's_sign": {"agree": 4, "disagree": 0}, "on_each_pair's_order": {"agree": 6, "disagree": 0}, "mean_difference": -0.025, "mean_absolute_difference_as_percent_of_the_mean_size": 3.0, "mean_absolute_difference_in_changes_between_members_as_percent_of_their_mean_size": 11.3}, "CCSD(T) against ωB97M-V": {"on_each_member's_sign": {"agree": 4, "disagree": 0}, "on_each_pair's_order": {"agree": 6, "disagree": 0}, "mean_difference": -0.0625, "mean_absolute_difference_as_percent_of_the_mean_size": 4.1, "mean_absolute_difference_in_changes_between_members_as_percent_of_their_mean_size": 7.6}}}]}